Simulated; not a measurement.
{"formula": "BiRhO3", "space_group": "R3c", "property": "orbital make-up of the electronic states", "method": {"name": "r²SCAN, with Löwdin's projections of the states", "program": "our DFT code", "known_error": "In our tests on 61 crystals, our DFT code and VASP agreed within 0.05 eV on a centre and 1 point on a share nine times in ten, but another choice of orbitals often changes a share by 10 to 60% of itself, and typically moves a centre by 0.1 eV, or by 0.3 for an early metal's d and 0.7 for a metal's p."}, "notes": ["Our DFT code projects the states on free atoms' orbitals, made orthogonal by Löwdin's method, and our own script averages over energy, so counts and shares are approximate.", "A shell's centre is the mean energy of the middle 80% of its filled states, over all its element's atoms, and its marks are the means around their 10% and 90% points. Its count includes its share of the bonds, so a formally empty shell has one too.", "What a shell has below the lowest energy that is counted, as in the 2s bands of N, O and F, is left out, so its count can be short.", "Energies are from the valence-band top, and states are counted down to −12 eV, or −17 for Bi 6s. A shell may have gaps between its marks, so its centre is a mean and needn't be a level. Weight in a distant band can pull a mark far out, and the centre too.", "The shares of the highest filled and the lowest empty state are means over any states that are degenerate with them. Those within 0.3 eV can differ, since a flatter band nearby can outweigh that state.", "The rest of the states lies in shells that aren't named, such as most elements' outer s, or in no orbital, as between the atoms. Most metals' empty p shells aren't projected on, so their neighbours' counts and shares take in part of that weight.", "These states are calculated without spin–orbit coupling, which would split Bi 6p.", "The remaining notes are on the crystal's structure and ground state.", "With spin–orbit coupling a gap in r²SCAN is usually too narrow, so it needn't be nearer the real one than the gap without."], "caution": "The crystal's structure or ground state is in some doubt; see the notes after the results.", "structure": {"cell": {"a": 5.692, "c": 13.243}, "sites": [["Bi", "6a", 0, 0, 0], ["Rh", "6a", 0, 0, 0.2323], ["O", "18b", 0.0935, 0.3647, 0.3002]], "relaxed_in": "r²SCAN", "starting_structure": "a calculated one from the Alexandria database"}, "values": {"filled_shells": {"Bi 6s": {"electrons_per_atom": 1.8, "centre_eV": -9.37, "lower_mark_eV": -11.1, "upper_mark_eV": -2.4}, "Bi 6p": {"electrons_per_atom": 1.3, "centre_eV": -4.78, "lower_mark_eV": -6.9, "upper_mark_eV": -0.9}, "Rh 4d": {"electrons_per_atom": 7.3, "centre_eV": -2.59, "lower_mark_eV": -6.4, "upper_mark_eV": -0.5}, "O 2p": {"electrons_per_atom": 4.9, "centre_eV": -4.33, "lower_mark_eV": -6.8, "upper_mark_eV": -1.5}}, "shares_within_0.3_eV_of_the_valence_band_top_percent": {"Rh 4d": 54, "O 2p": 35, "Bi 6p": 5, "Bi 6s": 3, "the rest": 3}, "shares_within_0.3_eV_of_the_conduction_band_bottom_percent": {"Rh 4d": 66, "O 2p": 21, "Bi 6p": 3, "Bi 6s": 1, "the rest": 9}, "shares_of_the_highest_filled_state_percent": {"Rh 4d": 53, "O 2p": 38, "Bi 6s": 4, "Bi 6p": 3, "the rest": 3}, "shares_of_the_lowest_empty_state_percent": {"Rh 4d": 71, "O 2p": 14, "Bi 6p": 4, "the rest": 11}}, "ground_state": {"method": "r²SCAN", "program": "our DFT code", "energy_above_hull_meV_per_atom": 37, "magnetic_order": "none"}, "notes_on_the_results": {"notes": ["The remaining notes are on the crystal's structure and ground state.", "Another structure of this formula, one built by analogy with a form of CaRhO₃, in space group Cmcm, lies 37 meV per atom below the crystal.", "Another structure of this formula, one from the Materials Project in space group Pnma, lies 12 meV per atom below the crystal.", "In our tests on compounds of Rh, Ir, Pd, Pt or Au with oxygen or a halogen, so narrow a gap in r²SCAN was typically 45 to 65% narrower than HSE06's, which may itself be too wide."]}, "run_times": {"this_property": ["Our DFT code, r²SCAN single point with density of states (10 atoms, 7×7×7 k-mesh, 12×12×12 k-mesh for the density of states): 20 s on 16 vCPUs (AMD EPYC)."]}}